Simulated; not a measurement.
{"material": "In₀.₃₇₅Al₀.₆₂₅N/AlN on GaN(0001)", "family": "junctions of wurtzite nitrides and oxides", "design": {"substrate": "GaN", "face": "0001", "first": "In0.375Al0.625N", "second": "AlN"}, "junction": "In₀.₃₇₅Al₀.₆₂₅N/AlN on GaN(0001)", "substrate": "GaN", "face": "0001", "method": "VASP 6.6.1, with our DFT code for larger cells. Each layer is strained to the substrate's lattice and relaxed in r²SCAN+rVV10. Its band edges are HSE06's, plus the shift that spin–orbit coupling gives the valence edge in r²SCAN. A superlattice of the two, relaxed in r²SCAN, lines them up. An alloy's conduction edge is the centre of its lowest unfolded valley. For the first layer, our DFT code then relaxed the small cell and several random ones of 256 atoms in r²SCAN+rVV10, under the same strain, and calculated their levels in HSE06. The random cells' mean edges take the place of the small cell's. They are lined up with that cell by the mean potential at their atoms. The two programs' energies are matched at the small cell's highest filled and lowest empty levels, and our DFT code's unfolded weights are scaled to match VASP's in the small cell. The superlattice, the spin–orbit shift and the structures that are shown are the small cell's.", "check_against_measurements": {"summary": "Against ten measured wurtzite junctions, all with GaN or ZnO as one side, changes in the barrier for holes were worse than predicting none. That comes from ScAlN on GaN, which missed a second-hand value (Jin et al., 2020, as quoted by Lonergan et al., 2026) by 0.79 eV. Our DFT code gives the same barrier within 0.01, and the cause is unchecked. Scandium was left out of these rules after that was seen. The other nine missed by 0.07 on average, where their measured barriers average only 0.11 and none is over 0.25, so they miss the bar too. Of four barriers for electrons, two came out at about half the measured value, and one at over twice it. Larger barriers are unchecked, and the gaps weren't scored.", "properties": {"barrier for electrons": {"bar": "missed, with only four measured junctions against the six needed, which were 0.18 eV off on barriers that average 0.33", "least_change_taken_as_resolved": "0.35 eV"}, "barrier for holes": {"bar": "missed, with an error in a change of 0.25 eV, or 0.09 without one junction with scandium, where predicting no change has 0.17 and the bar is half of that", "least_change_taken_as_resolved": "0.35 eV"}}, "failed": {"barrier for holes, counting one junction with scandium, which was then left out of the family": "an error in a change of 0.25 eV, against a bar of 0.09 and 0.17 for predicting no change"}}, "limits": "The atoms are at rest and the interfaces abrupt. Each layer is taken as coherent and uniform, whether or not it could be grown so. This method's gaps are mostly too small, by up to about 0.3 eV in cubic III–V compounds, 0.5 in cubic II–VI ones and 0.9 in ZnO, so it can close a narrow gap that is really open. On this polar face the layers' polarisation gives them fields. The barriers are the steps at the interfaces, without those. In the first layer, the small cell lines indium up in a chain, which tends to lift and split its top valence levels. That is why the edges are from larger cells. The splitting and the structures that are shown, the superlattice's too, have the chain, and aren't the random alloy's. The random cells' standard errors are only from the scatter between them, and their edges aren't known to have converged with their size. In the first layer, the highest level of some random cells is a tail state with little of Γ's weight, and their band itself lies lower. The line-up is the mean over two cuts of the alloy's cell, of which the first is shown. The check against measurements was made without the larger cells, so it doesn't test that step.", "definition": "A barrier is the step in energy that a carrier meets in passing from the first layer into the second, as the mean of the superlattice's two interfaces. For electrons it is the second layer's conduction edge less the first's, and for holes the first layer's valence edge less the second's.", "barriers_eV": {"HSE06": {"electrons": 1.813, "holes": 0.39}, "HSE06 with spin–orbit coupling": {"electrons": 1.813, "holes": 0.385}}, "alignment_as_calculated": "of type I, with both carriers in the first layer", "fields_along_0001_in_the_superlattices_layers_MV_per_cm": [-7.9, 6.8], "first_layer": {"material": "In0.375Al0.625N", "cell": "one special quasirandom structure of 32 atoms, and 12 random cells of 256 for its edges", "unstrained_a_by_Vegards_law_A": 3.267, "mean_strain_in_plane_percent": -2.6, "strain_along_growth_axis_percent": 2.07, "mean_tensile_stress_in_plane_GPa": -9.8, "mean_bond_lengths_A": {"Al–N": 1.901, "In–N": 2.098}, "band_gap_eV": {"HSE06": 2.877, "HSE06 with spin–orbit coupling": 2.882}, "standard_errors_of_the_random_cells_mean_eV": {"valence_edge": 0.026, "conduction_edge": 0.007, "gap": 0.031}, "small_cells_HSE06_valleys_above_its_own_conduction_edge_eV": {"Γ": [0.0], "U": [2.12, 2.1, 2.11], "K": [2.55], "M": [2.95, 2.96, 3.04]}, "small_cells_r2SCAN_splitting_of_top_two_valence_bands_by_strain_and_its_low_symmetry_eV": 0.041, "small_cells_own_highest_level_above_the_valence_edge_eV": 0.135, "structure_before_relaxing": {"cell_A": [[6.364, 0.0, 0.0], [-3.182, 5.511, 0.0], [0.0, 0.0, 10.665]], "symbols": ["In", "N", "Al", "N", "Al", "N", "In", "N", "Al", "N", "In", "N", "Al", "N", "Al", "N", "Al", "N", "Al", "N", "Al", "N", "In", "N", "Al", "N", "Al", "N", "In", "N", "In", "N"], "positions_A": [[0.0, 1.837, 1.333], [0.0, 1.837, 3.333], [1.591, 0.919, 4.0], [1.591, 0.919, 0.667], [0.0, 1.837, 6.666], [0.0, 1.837, 8.666], [1.591, 0.919, 9.332], [1.591, 0.919, 5.999], [-1.591, 4.593, 1.333], [-1.591, 4.593, 3.333], [0.0, 3.674, 4.0], [0.0, 3.674, 0.667], [-1.591, 4.593, 6.666], [-1.591, 4.593, 8.666], [0.0, 3.674, 9.332], [0.0, 3.674, 5.999], [3.182, 1.837, 1.333], [3.182, 1.837, 3.333], [4.773, 0.919, 4.0], [4.773, 0.919, 0.667], [3.182, 1.837, 6.666], [3.182, 1.837, 8.666], [4.773, 0.919, 9.332], [4.773, 0.919, 5.999], [1.591, 4.593, 1.333], [1.591, 4.593, 3.333], [3.182, 3.674, 4.0], [3.182, 3.674, 0.667], [1.591, 4.593, 6.666], [1.591, 4.593, 8.666], [3.182, 3.674, 9.332], [3.182, 3.674, 5.999]]}, "structure_after_relaxing": {"cell_A": [[6.364, 0.0, 0.0], [-3.182, 5.511, 0.0], [0.0, 0.0, 10.716]], "symbols": ["In", "N", "Al", "N", "Al", "N", "In", "N", "Al", "N", "In", "N", "Al", "N", "Al", "N", "Al", "N", "Al", "N", "Al", "N", "In", "N", "Al", "N", "Al", "N", "In", "N", "In", "N"], "positions_A": [[0.008, 1.855, 1.42], [0.012, 1.689, 3.514], [1.591, 0.891, 4.064], [1.73, 0.857, 0.769], [-0.011, 1.829, 6.64], [-0.012, 1.976, 8.561], [1.614, 0.923, 9.341], [1.591, 0.894, 5.998], [-1.586, 4.609, 1.392], [-1.698, 4.679, 3.277], [-0.011, 3.7, 4.064], [-0.028, 3.817, 0.605], [-1.595, 4.57, 6.647], [-1.496, 4.513, 8.54], [-0.036, 3.678, 9.337], [-0.107, 3.606, 6.138], [3.167, 1.819, 1.497], [3.17, 1.823, 3.412], [4.774, 0.91, 4.026], [4.624, 0.866, 0.835], [3.201, 1.847, 6.518], [3.184, 1.871, 8.37], [4.736, 0.965, 9.425], [4.786, 1.03, 5.917], [1.562, 4.599, 1.389], [1.7, 4.663, 3.299], [3.199, 3.689, 3.95], [3.177, 3.654, 0.922], [1.639, 4.585, 6.715], [1.485, 4.517, 8.807], [3.218, 3.635, 9.487], [3.321, 3.622, 5.854]]}}, "second_layer": {"material": "AlN", "cell": "four atoms", "unstrained_a_by_Vegards_law_A": 3.102, "mean_strain_in_plane_percent": 2.58, "strain_along_growth_axis_percent": -1.56, "mean_tensile_stress_in_plane_GPa": 11.5, "mean_bond_lengths_A": {"Al–N": 1.913}, "band_gap_eV": {"HSE06": 5.08, "HSE06 with spin–orbit coupling": 5.08}, "HSE06_valleys_above_conduction_edge_eV": {"Γ": [0.0], "U": [1.04, 1.04, 1.04], "K": [1.26], "M": [1.55, 1.55, 1.55]}, "r2SCAN_splitting_of_top_two_valence_bands_eV": 0.531, "structure_before_relaxing": {"cell_A": [[3.182, 0.0, 0.0], [-1.591, 2.756, 0.0], [0.0, 0.0, 4.895]], "symbols": ["Al", "N", "Al", "N"], "positions_A": [[0.0, 1.837, 1.224], [0.0, 1.837, 3.059], [1.591, 0.919, 3.671], [1.591, 0.919, 0.612]]}, "structure_after_relaxing": {"cell_A": [[3.182, 0.0, 0.0], [-1.591, 2.756, 0.0], [0.0, 0.0, 4.892]], "symbols": ["Al", "N", "Al", "N"], "positions_A": [[0.0, 1.837, 1.189], [-0.0, 1.837, 3.092], [1.591, 0.919, 3.635], [1.591, 0.919, 0.646]]}}, "superlattice_before_relaxing": {"cell_A": [[6.364, 0.0, 0.0], [-3.182, 5.511, 0.0], [0.0, 0.0, 30.751]], "symbols": ["In", "N", "Al", "N", "Al", "N", "In", "N", "Al", "N", "In", "N", "Al", "N", "Al", "N", "Al", "N", "Al", "N", "Al", "N", "In", "N", "Al", "N", "Al", "N", "In", "N", "In", "N", "In", "N", "Al", "N", "Al", "N", "In", "N", "Al", "N", "Al", "N", "Al", "N", "Al", "N", "Al", "N", "Al", "N", "Al", "N", "Al", "N", "Al", "N", "Al", "N", "Al", "N", "Al", "N", "Al", "N", "Al", "N", "Al", "N", "Al", "N", "Al", "N", "Al", "N", "Al", "N", "Al", "N", "Al", "N", "Al", "N", "Al", "N", "Al", "N", "Al", "N", "Al", "N", "Al", "N", "Al", "N"], "positions_A": [[0.008, 1.855, 1.42], [0.012, 1.689, 3.514], [1.591, 0.891, 4.064], [1.73, 0.857, 0.769], [-0.011, 1.829, 6.64], [-0.012, 1.976, 8.561], [1.614, 0.923, 9.341], [1.591, 0.894, 5.998], [-1.586, 4.609, 1.392], [-1.698, 4.679, 3.277], [-0.011, 3.7, 4.064], [-0.028, 3.817, 0.605], [-1.595, 4.57, 6.647], [-1.496, 4.513, 8.54], [-0.036, 3.678, 9.337], [-0.107, 3.606, 6.138], [3.167, 1.819, 1.497], [3.17, 1.823, 3.412], [4.774, 0.91, 4.026], [4.624, 0.866, 0.835], [3.201, 1.847, 6.518], [3.184, 1.871, 8.37], [4.736, 0.965, 9.425], [4.786, 1.03, 5.917], [1.562, 4.599, 1.389], [1.7, 4.663, 3.299], [3.199, 3.689, 3.95], [3.177, 3.654, 0.922], [1.639, 4.585, 6.715], [1.485, 4.517, 8.807], [3.218, 3.635, 9.487], [3.321, 3.622, 5.854], [0.008, 1.855, 12.136], [0.012, 1.689, 14.23], [1.591, 0.891, 14.78], [1.73, 0.857, 11.485], [-1.586, 4.609, 12.108], [-1.698, 4.679, 13.992], [-0.011, 3.7, 14.779], [-0.028, 3.817, 11.32], [3.167, 1.819, 12.213], [3.17, 1.823, 14.128], [4.774, 0.91, 14.741], [4.624, 0.866, 11.551], [1.562, 4.599, 12.105], [1.7, 4.663, 14.014], [3.199, 3.689, 14.666], [3.177, 3.654, 11.638], [0.0, 1.837, 17.262], [0.0, 1.837, 19.165], [1.591, 0.919, 19.709], [1.591, 0.919, 16.719], [0.0, 1.837, 22.155], [0.0, 1.837, 24.058], [1.591, 0.919, 24.601], [1.591, 0.919, 21.612], [0.0, 1.837, 27.047], [0.0, 1.837, 28.95], [1.591, 0.919, 29.493], [1.591, 0.919, 26.504], [-1.591, 4.593, 17.262], [-1.591, 4.593, 19.165], [0.0, 3.674, 19.709], [0.0, 3.674, 16.719], [-1.591, 4.593, 22.155], [-1.591, 4.593, 24.058], [0.0, 3.674, 24.601], [0.0, 3.674, 21.612], [-1.591, 4.593, 27.047], [-1.591, 4.593, 28.95], [0.0, 3.674, 29.493], [0.0, 3.674, 26.504], [3.182, 1.837, 17.262], [3.182, 1.837, 19.165], [4.773, 0.919, 19.709], [4.773, 0.919, 16.719], [3.182, 1.837, 22.155], [3.182, 1.837, 24.058], [4.773, 0.919, 24.601], [4.773, 0.919, 21.612], [3.182, 1.837, 27.047], [3.182, 1.837, 28.95], [4.773, 0.919, 29.493], [4.773, 0.919, 26.504], [1.591, 4.593, 17.262], [1.591, 4.593, 19.165], [3.182, 3.674, 19.709], [3.182, 3.674, 16.719], [1.591, 4.593, 22.155], [1.591, 4.593, 24.058], [3.182, 3.674, 24.601], [3.182, 3.674, 21.612], [1.591, 4.593, 27.047], [1.591, 4.593, 28.95], [3.182, 3.674, 29.493], [3.182, 3.674, 26.504]]}, "superlattice_after_relaxing": {"cell_A": [[6.364, 0.0, 0.0], [-3.182, 5.511, 0.0], [0.0, 0.0, 30.751]], "symbols": ["In", "N", "Al", "N", "Al", "N", "In", "N", "Al", "N", "In", "N", "Al", "N", "Al", "N", "Al", "N", "Al", "N", "Al", "N", "In", "N", "Al", "N", "Al", "N", "In", "N", "In", "N", "In", "N", "Al", "N", "Al", "N", "In", "N", "Al", "N", "Al", "N", "Al", "N", "Al", "N", "Al", "N", "Al", "N", "Al", "N", "Al", "N", "Al", "N", "Al", "N", "Al", "N", "Al", "N", "Al", "N", "Al", "N", "Al", "N", "Al", "N", "Al", "N", "Al", "N", "Al", "N", "Al", "N", "Al", "N", "Al", "N", "Al", "N", "Al", "N", "Al", "N", "Al", "N", "Al", "N", "Al", "N"], "positions_A": [[0.021, 1.825, 1.376], [0.028, 1.705, 3.485], [1.611, 0.909, 4.004], [1.744, 0.861, 0.699], [0.001, 1.843, 6.578], [-0.006, 1.985, 8.525], [1.612, 0.928, 9.309], [1.604, 0.906, 5.96], [-1.584, 4.625, 1.349], [-1.697, 4.696, 3.244], [0.008, 3.723, 3.984], [0.018, 3.831, 0.75], [-1.582, 4.581, 6.591], [-1.491, 4.522, 8.505], [-0.035, 3.684, 9.29], [-0.097, 3.618, 6.084], [3.194, 1.83, 1.384], [3.194, 1.839, 3.344], [4.791, 0.932, 3.981], [4.653, 0.86, 0.714], [3.208, 1.855, 6.48], [3.182, 1.873, 8.345], [4.742, 0.971, 9.377], [4.792, 1.044, 5.887], [1.617, 4.622, 1.366], [1.739, 4.689, 3.279], [3.219, 3.697, 3.909], [3.195, 3.672, 0.782], [1.646, 4.594, 6.658], [1.486, 4.523, 8.772], [3.221, 3.644, 9.44], [3.331, 3.626, 5.828], [-0.013, 1.857, 12.112], [-0.019, 1.69, 14.234], [1.578, 0.892, 14.731], [1.713, 0.858, 11.482], [-1.603, 4.605, 12.083], [-1.724, 4.665, 13.992], [-0.02, 3.705, 14.758], [-0.044, 3.817, 11.301], [3.156, 1.825, 12.179], [3.158, 1.827, 14.115], [4.745, 0.889, 14.719], [4.61, 0.869, 11.523], [1.548, 4.599, 12.057], [1.679, 4.658, 13.978], [3.159, 3.688, 14.653], [3.164, 3.656, 11.611], [-0.016, 1.793, 17.258], [-0.011, 1.804, 19.158], [1.581, 0.908, 19.734], [1.586, 0.888, 16.649], [-0.005, 1.832, 22.193], [-0.001, 1.834, 24.09], [1.588, 0.914, 24.666], [1.588, 0.913, 21.628], [0.004, 1.84, 27.147], [0.008, 1.845, 29.058], [1.627, 0.916, 29.577], [1.591, 0.919, 26.564], [-1.627, 4.584, 17.286], [-1.621, 4.586, 19.174], [-0.011, 3.658, 19.701], [-0.016, 3.662, 16.874], [-1.592, 4.584, 22.192], [-1.589, 4.589, 24.09], [-0.0, 3.669, 24.664], [-0.006, 3.664, 21.61], [-1.59, 4.589, 27.127], [-1.589, 4.59, 29.019], [0.011, 3.706, 29.605], [0.004, 3.672, 26.562], [3.167, 1.825, 17.222], [3.171, 1.83, 19.135], [4.762, 0.908, 19.735], [4.746, 0.887, 16.643], [3.176, 1.827, 22.207], [3.181, 1.831, 24.1], [4.775, 0.914, 24.665], [4.763, 0.912, 21.629], [3.188, 1.844, 27.116], [3.193, 1.853, 29.001], [4.758, 0.915, 29.585], [4.781, 0.919, 26.562], [1.596, 4.584, 17.285], [1.599, 4.586, 19.174], [3.172, 3.659, 19.748], [3.166, 3.669, 16.605], [1.581, 4.584, 22.193], [1.587, 4.589, 24.09], [3.181, 3.673, 24.655], [3.176, 3.661, 21.638], [1.6, 4.59, 27.126], [1.608, 4.592, 29.019], [3.191, 3.673, 29.611], [3.186, 3.677, 26.545]]}, "run_times": ["r²SCAN+rVV10 relaxation of the 32-atom cell in our DFT code (32 atoms): 16 s on 16 vCPUs (AMD EPYC).", "HSE06 levels of the 32-atom cell in our DFT code (32 atoms): 35 s on 16 vCPUs (Intel Xeon).", "r²SCAN+rVV10 relaxation of a random cell of 256 atoms in our DFT code, 12 runs (256 atoms): 134 to 460 s each on 32 vCPUs (AMD EPYC, Intel Xeon).", "HSE06 levels of a random cell of 256 atoms in our DFT code, 6 runs (256 atoms): 118 to 379 s each on 32 vCPUs (Intel Xeon).", "HSE06 levels of a random cell of 256 atoms in our DFT code, 6 runs (256 atoms): 13 to 16 s each on one H100."]}